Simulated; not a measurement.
{"formula": "Na3TlTh2Te6", "space_group": "C2/m", "property": "Bader charges", "method": {"name": "r²SCAN+rVV10, with Bader's analysis of the density", "program": "our DFT code", "known_error": "In our tests on over 100 crystals, our DFT code's and VASP's mean charges of an element differed by 0.01 e in the median, and by about 0.3 e at most, in perchlorates, where our DFT code's match a calculation with all the electrons."}, "notes": ["Sites are numbered by element in the order of the structure's list, and are given only where an element's atoms differ by 0.05 e or more.", "A Bader charge is not an oxidation state: in a salt it's usually smaller, and in an alloy it also counts how the atoms share the space.", "Our own script averages the atoms' charges, and gives any maximum of the density on a bond between two like atoms of a non-metal or metalloid to those atoms.", "The values leave out spin–orbit coupling.", "The remaining notes are on the crystal's structure and ground state.", "Without spin–orbit coupling, a narrow gap in r²SCAN+rVV10 of a compound of Sb, Te, Hg or Tl can be too wide as well as too narrow."], "structure": {"cell": {"a": 19.657, "b": 4.559, "c": 9.284, "beta": 100.82}, "sites": [["Na", "2a", 0, 0, 0], ["Na", "4i", 0.3441, 0, 0.6616], ["Tl", "2c", 0, 0, 0.5], ["Th", "4i", 0.3388, 0, 0.1689], ["Te", "4i", 0.1711, 0, 0.0762], ["Te", "4i", 0.1761, 0, 0.6073], ["Te", "4i", 0.4928, 0, 0.2311]], "relaxed_in": "r²SCAN+rVV10", "starting_structure": "a calculated one from the Alexandria database"}, "values": {"mean_charges_e": {"Na": 0.86, "Tl": 0.42, "Th": 2.04, "Te": -1.18}, "charges_of_unlike_sites_e": {"Te1": -1.23, "Te2": -1.18, "Te3": -1.12}, "mean_basin_volumes_Å3": {"Na": 10.6, "Tl": 31.1, "Th": 24.4, "Te": 49.5}}, "ground_state": {"method": "r²SCAN+rVV10", "program": "our DFT code", "energy_above_hull_meV_per_atom": 43, "magnetic_order": "none"}, "run_times": {"this_property": ["Our DFT code, r²SCAN+rVV10 single point with Bader charges (12 atoms, 108 k-points): 11 s on 16 vCPUs (AMD EPYC)."]}}